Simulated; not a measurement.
{"formula": "NiS2", "space_group": "Pa-3", "property": "the elastic constants, and the bulk, shear and Young's moduli", "method": {"name": "small strains, starting from the crystal as relaxed in r²SCAN", "program": "VASP 6.6.1", "run_in": "r²SCAN", "as_run": ["VASP strained the relaxed crystal, in r²SCAN."], "in_general": "The cell is strained slightly along each independent direction, its atoms are relaxed, and the elastic constants are read from the stresses, in the ground state's own method and magnetic order. The moduli are Hill's means for a dense polycrystal at 0 K. They say how a perfect crystal gives at first, and nothing of when it yields or breaks. Our DFT code, VASP or ABINIT gives the forces and stresses, and our own scripts fit the constants to them. Outside our DFT code they also relax the atoms, and they correct VASP's stress for its cutoff."}, "notes": ["VASP strained the relaxed crystal, in r²SCAN."], "values": {"bulk_modulus_in_GPa": 94, "shear_modulus_in_GPa": 70, "Young's_modulus_in_GPa": 169}, "structure": {"cell": {"a": 5.696}, "sites": [["Ni", "4a", 0, 0, 0], ["S", "8c", 0.3954, 0.3954, 0.3954]], "relaxed_in": "r²SCAN", "starting_structure": "a measured one from the Crystallography Open Database"}, "notes_on_the_results": {"notes": ["Elastic constants in GPa (atoms relaxed under strains of about 1%, averaged over magnetic domains): C₁₁ = 190, C₁₂ = 46.3, C₄₄ = 69.5.", "A polycrystal, by Hill's mean: bulk modulus 94.1 GPa, shear modulus 70.4 GPa, Young's modulus 169 GPa, Poisson's ratio 0.20."]}, "run_times": {"this_calculation": ["The learned potential PET-OMat, finite-difference Hessian to precondition DFT's relaxation, 5 runs (24 atoms): 10 to 11 s each on 4 vCPUs (AMD EPYC), summing to 53 s.", "VASP, r²SCAN relaxation in a fixed cell for the elastic constants, 5 runs (24 atoms, 5×5×5 k-mesh, spin-polarised): from 39 min (3 steps) to 1.8 h (4 steps) on 32 vCPUs (AMD EPYC), summing to 7.5 h.", "Together these used 239 vCPU-hours."]}}